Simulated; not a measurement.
{"formula": "Y2Ni17", "space_group": "R-3m", "property": "relaxed structure and formation energy", "method": {"name": "r²SCAN", "program": "dft", "known_error": "On magnetic metals in our tests, it missed measured formation enthalpies by 0.08 eV per atom and volumes by 2% on average. Its competing phases and elements may have used any of our builds. Put on one zero, their energies agreed within 0.13 meV per atom in nine of ten, but about one magnetic run in fifty ended in another state."}, "notes": ["A learned potential took the relaxation's first steps, and DFT finished it. No distortion of lower symmetry was looked for, except any that an order of spins or orbitals brings, so the crystal may be unstable against one.", "The hull is built from a list of measured and predicted phases of these elements, in the same method. Most of those were relaxed by a learned potential and then loosely by DFT, which in a few left the potential's cell as it was.", "In our tests the cohesive energies of 22 transition metals missed by 0.4 eV per atom on average, and a compound carries its elements' errors in proportion.", "The states at the Fermi level are averaged over about 0.1 eV.", "A label such as Ni1 counts that element's sites, in the structure's order.", "The formation energy is relative to hcp Y (ferromagnetic in r²SCAN, unlike the real metal; the moments lower that metal by about 40 meV per Y atom) and ferromagnetic fcc Ni.", "r²SCAN can give a metal moments that are too large, or that the real one lacks, and can choose the wrong order."], "structure": {"cell": {"a": 8.222, "c": 11.936}, "sites": [["Y", "6c", 0, 0, 0.3404], ["Ni", "6c", 0, 0, 0.0984], ["Ni", "9d", 0.5, 0, 0.5], ["Ni", "18f", 0.2913, 0, 0], ["Ni", "18h", 0.1662, 0.8338, 0.1786]], "relaxed_in": "r²SCAN", "before_relaxation": {"source": "a calculated one from the Alexandria database", "space_group": "R-3m", "cell": {"a": 8.293, "c": 12.066}, "sites": [["Y", "6c", 0, 0, 0.3401], ["Ni", "6c", 0, 0, 0.099], ["Ni", "9d", 0.5, 0, 0.5], ["Ni", "18f", 0.293, 0, 0], ["Ni", "18h", 0.1664, 0.8336, 0.1792]]}}, "values": {"formation_energy_eV_per_atom": -0.169, "energy_above_hull_meV_per_atom": 16, "cohesive_energy_eV_per_atom": 4.77, "band_gap_eV": 0.0, "states_at_fermi_level_per_eV_per_atom": 1.04, "unenhanced_sommerfeld_coefficient_mJ_per_K2_per_mol_of_atoms": 2.44, "density_g_per_cm3": 8.38, "volume_Å3_per_atom": 12.26, "magnetic_order": "ferromagnetic", "kind_of_order_is_decided_in_this_method": true, "net_moment_μB_per_formula_unit": 8.93, "dimensions_of_bonding": 3, "is_polar": false, "nearest_neighbours_Å": {"Ni–Ni": 2.34, "Y–Ni": 2.89}, "neighbours": {"Y": "19 Ni at 2.89 to 3.15 Å", "Ni1": "13 Ni at 2.35 to 2.67 Å and 1 Y at 2.89 Å", "Ni2": "10 Ni (4 at 2.34, 4 at 2.37 and 2 at 2.51 Å) and 2 Y at 3.15 Å [icosahedron]", "Ni3": "10 Ni at 2.34 to 2.67 Å and 2 Y at 2.93 Å [distorted icosahedron]", "Ni4": "9 Ni at 2.37 to 2.55 Å and 3 Y (1 at 2.96, 1 at 3.06 and 1 at 3.14 Å) [distorted icosahedron]"}, "shortest_distances_of_other_pairs_Å": {"Y–Y": 3.81}, "lowest_mixture_of_other_formulas": [{"formula": "YNi5", "space_group": "P6/mmm", "share_of_atoms": 0.632, "formation_energy_eV_per_atom": -0.292, "structure_is_from": "the Materials Project"}, {"formula": "Ni", "share_of_atoms": 0.368}], "energy_above_that_mixture_meV_per_atom": 16}, "measured": ["Measured on Y2Ni17 (P63/mmc): density 8.126 g/cm³ (from lattice constants).", "Measured on Y2Ni17 (P63/mmc): saturation moment per atom 0.242 μB (magnetic measurement).", "Measured on Y2Ni17 (P63/mmc): saturation moment per atom 0.259 μB."], "notes_on_the_results": {"notes": ["Another structure of this formula, one from the Materials Project in space group P6_3/mmc, lies 3 meV per atom below the crystal, which counts as a tie, and has nearly the same volume.", "The relaxed crystal is itself among the listed phases, one built by analogy with a form of Y₂Fe₁₇."]}, "run_times": {"relaxation_and_ground_state": ["The learned potential PET-OMat, first guess at the structure, which DFT may not use (19 atoms): 7 s on 4 vCPUs (AMD EPYC).", "r²SCAN single point, 2 runs (19 atoms): 27 s (175 k-points, light settings) and 35 s (50 k-points, spin-polarised) on 4 vCPUs (Intel Xeon).", "r²SCAN single point, 11 runs (19 atoms): from 11 s to 1.8 min (both of those: 175 k-points, spin-polarised, light settings) on 16 vCPUs, summing to 5.3 min.", "r²SCAN relaxation, 2 runs (19 atoms, 175 k-points): 16 s (6 steps) and 46 s (spin-polarised, 5 steps) on 16 vCPUs (Intel Xeon).", "r²SCAN single point with band energies (19 atoms, 500 k-points, bands at 110 k-points, spin-polarised): 1.9 min on 16 vCPUs (Intel Xeon).", "Together these used 2.3 vCPU-hours."]}}